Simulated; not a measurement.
{"formula": "CaCrAs2O7", "space_group": "P2_1/c", "property": "magnetic ground state among collinear orders", "method": {"name": "r²SCAN+U (U = 1 eV on Cr)", "program": "dft", "known_error": "On oxides and halides with a U in our tests, it told rightly whether a magnet has a net moment or is an antiferromagnet in 158 of 184, missed measured ordered moments by 0.3 μB on average, and gave an order to 10 of 11 that really have none. Its competing phases and elements may have used any of our builds. Put on one zero, their energies agreed within 0.13 meV per atom in nine of ten, but about one magnetic run in fifty ended in another state."}, "notes": ["The moments are spins alone, and a site's is that within a sphere whose radius is about 0.4 of its atom's shortest bond.", "In our tests on oxides, the gap in r²SCAN with a U missed measured ones by 0.5 eV on average, and was about as often too wide as too narrow."], "caution": "Some of these results are doubtful; see the notes after them.", "values": {"magnetic_order": "antiferromagnetic", "kind_of_order_is_decided_in_this_method": true, "net_moment_μB_per_formula_unit": 0.0, "site_moments_μB": {"Cr": [3.08, -3.08]}, "list_of_orders": [{"order": "the ground state's order (spins opposed in all of the Cr–Cr pairs at 4.46 Å, 1/3 at 5.41 Å and all at 5.89 Å)", "energy_meV_per_magnetic_atom": -3.7}, {"order": "spins opposed in all of the Cr–Cr pairs at 4.46 Å, 2/3 at 5.41 Å and all at 5.89 Å", "energy_meV_per_magnetic_atom": -3.5}, {"order": "spins opposed in all of the Cr–Cr pairs at 4.46 Å, 2/3 at 5.41 Å and half at 5.89 Å", "energy_meV_per_magnetic_atom": -3.4}, {"order": "spins opposed in all of the Cr–Cr pairs at 4.46 Å, all at 5.41 Å and none at 5.89 Å", "energy_meV_per_magnetic_atom": -3.4}, {"order": "parallel spins", "energy_meV_per_magnetic_atom": 0}]}, "structure": {"cell": {"a": 7.405, "b": 9.036, "c": 9.456, "beta": 110.8}, "sites": [["Ca", "4e", 0.2453, 0.0647, 0.0809], ["Cr", "4e", 0.2863, 0.0552, 0.6743], ["As", "4e", 0.0731, 0.7379, 0.7592], ["As", "4e", 0.4686, 0.7078, 0.0377], ["O", "4e", 0.0559, 0.6361, 0.6079], ["O", "4e", 0.1321, 0.2336, 0.7031], ["O", "4e", 0.1512, 0.588, 0.269], ["O", "4e", 0.2435, 0.6443, 0.9135], ["O", "4e", 0.3693, 0.2028, 0.5487], ["O", "4e", 0.4681, 0.6193, 0.5961], ["O", "4e", 0.4968, 0.0824, 0.3246]], "relaxed_in": "r²SCAN+U (U = 1 eV on Cr)", "starting_structure": "a calculated one from the Materials Project"}, "ground_state": {"method": "r²SCAN+U", "program": "dft", "energy_above_hull_meV_per_atom": 113}, "notes_on_the_results": {"notes": ["By their coarse meshes of k-points, the list's energies can be several meV off.", "Spins are opposed in all of the Cr–Cr pairs at 4.46 Å and in 1/3 at 5.41 Å. The spins form alternating (110) layers, 2.1 to 3.4 Å apart.", "This is the lowest state found from 13 collinear starts. The list's distances and energies, per Cr, are from rougher runs with fewer k-points, on the structure relaxed from parallel spins. With the full k-points, and relaxed only where that promised a gain, this state lies 3.7 meV per Cr below parallel spins. Relaxing this order promised next to no gain, so its structure is the one to which the parallel start relaxed. The list leaves out further states, from −3.2 up.", "The electrons with a U may settle in several states, and this is the lowest that a search found in this cell."]}}